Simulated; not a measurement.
{"formula": "RbNaHg4", "space_group": "P6/mmm", "property": "optical response and colour of a metal", "method": {"name": "r²SCAN", "program": "dft", "known_error": "In our tests on 21 metals, its reflectance near 633 nm missed the measured one by 4 percentage points in the median, but by 19 to 28 in copper, TiN and AuAl₂, and in an earlier test by 38 in VN."}, "notes": ["The spectrum is that of independent particles, without local fields or spin–orbit coupling. The free electrons' damping isn't calculated, but taken as 0.1 eV. The transitions between bands are smeared by 0.1 eV, and their lifetimes, which would smooth peaks and dips, are left out.", "A reflectance is a flat surface's at normal incidence, and the colour is that of its mirror reflection in daylight. They and ε are means over polarisations. The film is free-standing and has that mean ε, and the sunlight is AM1.5G. The sphere is far smaller than the wavelength, and a value for a range is a mean over photon energy. The dip is the lowest clear local minimum from 390 to 750 nm, and its place is only rough.", "The lowest plasmon is taken as the first energy at which ε₁ rises through zero with an ε₂ under 2, or under 5 if that zero is sharp. The strongest peak of energy loss can lie far higher."], "values": {"unscreened_plasma_energy_of_free_electrons_eV": 4.42, "least_unscreened_plasma_energy_over_polarisations_eV": 3.81, "polarisation_of_plasmon_and_onset": "across c", "lowest_plasmon_eV": 1.16, "interband_onset_eV": null, "width_of_clear_window_above_plasmon_eV": 0.09, "reflectance_percent": {"450 nm": 40, "550 nm": 40, "633 nm": 54, "650 nm": 55}, "permittivity_at_633_nm": {"ε1": 1.1, "ε2": 11}, "dip_in_reflectance": {"wavelength_nm": 510, "reflectance_percent": 36}, "interband_ε2": {"0.5 eV": 1.8, "0.75 eV": 1.1, "1 eV": 0.87, "1.25 eV": 6.1, "1.5 eV": 17, "2 eV": 11, "3 eV": 11, "5 eV": 2.9}, "colour_CIELAB": {"L*": 71, "a*": 12, "b*": 4, "C*": 12}, "sunlight_absorbed_by_an_opaque_piece_percent": 49, "daylight_through_a_10_nm_film_percent": 39, "width_of_hyperbolic_range_eV": 0.44, "absorption_of_a_small_sphere_in_water_um2_per_um3": {"400 to 700 nm": 19, "700 to 1350 nm": 10}, "mean_interband_ε2_from_800_to_2500_nm": 4.9}, "structure": {"cell": {"a": 5.167, "c": 7.944}, "sites": [["Rb", "1a", 0, 0, 0], ["Na", "1b", 0, 0, 0.5], ["Hg", "4h", "1/3", "2/3", 0.3063]], "relaxed_in": "r²SCAN", "starting_structure": "a calculated one from the Open Quantum Materials Database"}, "ground_state": {"method": "r²SCAN", "program": "dft", "energy_above_hull_meV_per_atom": 0, "magnetic_order": "none"}, "notes_on_the_results": {"notes": ["The free electrons' plasma energy is 4.42 eV (4.7 across c and 3.8 along c). The plasmon is given for light polarised across c, where the crystal conducts best. With the transitions between bands, the lowest plasmon lies at 1.16 eV, where that polarisation's ε₁ rises through zero and ε₂, with the free electrons' part, is 2.0. By axis, the lowest plasmons are: 1.16 eV across c and 0.99 eV along c.", "Up to 8 eV, the mean ε₂ of the transitions between bands has local peaks of 17 at 1.5 eV and 14 at 2.6 eV. For light polarised across c, the ε₂ of the transitions between bands is already over 1 at 0.3 eV, the lowest energy that is looked at, so no onset is given. But it falls under 1 higher up. Counting only energies below 5 eV, it stays there longest from 0.74 eV, and that stretch ends at 1.25 eV. It stays under 1 from the plasmon up to 1.25 eV, which is a clear window of 0.09 eV, less than the transitions are smeared by.", "At 633 nm, by axis, ε is 4.0 + 16i across c and −4.8 + 2.5i along c. Depending on the polarisation, it reflects 46% across c and 70% along c, a contrast of 25 points by the unrounded values.", "Between 0.5 and 5 eV, a small sphere of it in water absorbs with its most prominent peak at 4.70 eV, where its cross-section for each volume is 214 μm² per μm³ and ε is −3.1 + 1.6i for the polarisation that absorbs most. The sphere's plasmon needs ε₁ near −3.5 and a small ε₂.", "From 3.47 eV to 3.91 eV the crystal is hyperbolic: ε₁ is negative for one polarisation and positive for another, and in both larger in size than ε₂. The loss matters least at 3.76 eV, where ε is −7.1 + 4.7i across c and 8.1 + 5.3i along c. Its lower end is set by the negative ε₁, and just beyond it ε is −8.7 + 8.7i across c. Its upper end is set by the positive ε₁, and just beyond it ε is 8.3 + 8.7i along c."]}, "run_times": {"this_property": ["r²SCAN single point with independent-particle optics (6 atoms, 486 k-points, 100 bands, k·p interpolation between the k-points): 70 s on 4 vCPUs (Intel Xeon)."]}}